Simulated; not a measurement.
{"material": "amorphous Mg₀.₅Si₀.₅O₀.₉₁N₀.₃₉ on 4H-SiC", "family": "amorphous insulators on GaN and silicon carbide", "design": {"channel": "4H-SiC", "host": "Si", "guest": "Mg", "share": 0.5, "nitrogen": 0.3}, "what": "one cell of amorphous Mg₀.₅Si₀.₅O₀.₉₁N₀.₃₉", "formula": "Mg28N22O51Si28", "method": "Quenched from the melt with the learned potential PET-MAD, which also gave the vibrations, and relaxed with its cell in r²SCAN (our DFT code). The gap with vibrations is from one snapshot, so its difference from the gap at rest is noisy. A gap is at Γ. It passes over one filled level for every 20 anions, and up to as many empty ones that are spread over fewer than ten atoms. The optical permittivity is from r²SCAN in VASP.", "check_against_measurements": {"summary": "Barriers for holes were compared with 18 photoemission values from three groups, mostly of simple oxides on GaN. A change of insulator within one group's values was 0.63 eV off, against 1.03 eV for predicting no change, but among the metal oxides alone it was hardly better than predicting no change. Barriers for electrons failed the same check (1.6 eV off, no better than no change), and oxynitrides, the interface's own dipole and the other properties are unchecked.", "properties": {"barrier for holes": {"bar": "missed, with an error in a change of 0.63 eV, where 0.5 was allowed and predicting no change gives 1.03", "least_change_taken_as_resolved": "0.65 eV"}}, "failed": {"barrier for electrons": "an error in a change of 1.63 eV, against a bar of 0.50 and 1.60 for predicting no change"}}, "known_limit": "Against 12 measured cases on GaN and SiC, ten of this method's conduction edges were within about 0.8 eV, as often high as low. MgO's was about 3 eV too low, and that of an oxide of Al and Ti 1.5 eV too high. So a change in the barrier for electrons between insulators was no better than predicting none.", "caveats": ["By our own rule, a cell is partly crystallised if its cations' strongest Bragg peak is over half a perfect crystal's. Glassy ones have 0.15 to 0.4 of it, and some lie between.", "The hybrid's gaps of these glasses can miss those of real films by about 2 eV either way. Silica's is 9.9 eV against a measured 8.9 (Afanas'ev and Stesmans, 2000), and MgO's barriers on GaN are 2.3 eV for holes and 0.1 for electrons, against a measured 1.2 and 2.8 (Supardan and colleagues, 2019)."], "quench_ps": 14.4, "partly_crystallised": false, "density_g_cm3": 2.711, "optical_permittivity_zz": 2.883, "gap_ev": {"r2scan": 3.286, "hse06": 4.173, "dielectric_dependent_pbe0": 5.744, "dielectric_dependent_pbe0_with_vibrations": 5.468}, "cations": {"Mg": {"anions_around": 4.464, "median_bond_angstrom": 2.051}, "Si": {"anions_around": 4.0, "median_bond_angstrom": 1.674}}, "largest_force_left_ev_angstrom": 0.021, "structure_from_learned_potential": {"lattice_angstrom": [[11.687, 0.0, 0.0], [0.0, 11.687, 0.0], [0.0, 0.0, 11.687]], "sites_fractional": [["O", 0.5762, 0.8711, 0.0136], ["O", 0.7568, 0.796, 0.4746], ["Mg", 0.0627, 0.2563, 0.4819], ["N", 0.7563, 0.476, 0.0873], ["O", 0.8526, 0.7305, 0.7069], ["Si", 0.4031, 0.8391, 0.4279], ["O", 0.1703, 0.232, 0.6396], ["O", 0.0025, 0.5835, 0.6352], ["O", 0.8471, 0.3126, 0.2018], ["Mg", 0.6673, 0.1202, 0.8807], ["O", 0.48, 0.4943, 0.2187], ["Mg", 0.8282, 0.8319, 0.8564], ["O", 0.5804, 0.1346, 0.7384], ["Mg", 0.6444, 0.8437, 0.5899], ["O", 0.7842, 0.9923, 0.8874], ["Mg", 0.8759, 0.0572, 0.6318], ["O", 0.1105, 0.0871, 0.4524], ["Si", 0.3056, 0.2239, 0.6654], ["Mg", 0.2531, 0.0945, 0.0623], ["O", 0.2889, 0.1308, 0.232], ["Mg", 0.3573, 0.5215, 0.1015], ["Mg", 0.7493, 0.5505, 0.9292], ["Mg", 0.5782, 0.8425, 0.2165], ["Mg", 0.2705, 0.3289, 0.9207], ["O", 0.0046, 0.874, 0.8955], ["N", 0.7531, 0.8003, 0.2466], ["Mg", 0.1211, 0.4534, 0.2993], ["N", 0.2508, 0.7442, 0.9498], ["N", 0.0767, 0.2962, 0.8432], ["Si", 0.986, 0.6417, 0.2667], ["Mg", 0.5188, 0.5876, 0.4822], ["N", 0.3656, 0.4982, 0.4299], ["O", 0.5629, 0.792, 0.7199], ["N", 0.2579, 0.8758, 0.4354], ["O", 0.7962, 0.5062, 0.6468], ["N", 0.1498, 0.6, 0.8084], ["O", 0.9748, 0.5083, 0.2015], ["O", 0.7578, 0.1588, 0.0237], ["Si", 0.2913, 0.6232, 0.869], ["Mg", 0.2607, 0.6463, 0.4116], ["Si", 0.0505, 0.2323, 0.7163], ["Si", 0.8831, 0.5947, 0.7116], ["O", 0.5921, 0.1341, 0.5127], ["Si", 0.9345, 0.2433, 0.2875], ["Si", 0.664, 0.1109, 0.6343], ["Si", 0.5424, 0.0223, 0.437], ["Mg", 0.0338, 0.461, 0.866], ["N", 0.5626, 0.5716, 0.655], ["O", 0.8984, 0.2674, 0.4173], ["O", 0.9573, 0.7264, 0.1541], ["N", 0.4935, 0.9132, 0.5177], ["O", 0.7198, 0.9835, 0.6343], ["N", 0.4365, 0.2972, 0.3433], ["Si", 0.8411, 0.0504, 0.0017], ["Mg", 0.0847, 0.7259, 0.9153], ["Si", 0.3857, 0.4264, 0.2992], ["O", 0.0027, 0.921, 0.3185], ["O", 0.3408, 0.2398, 0.7963], ["O", 0.4251, 0.0776, 0.3809], ["O", 0.3852, 0.6736, 0.7713], ["Si", 0.9885, 0.9898, 0.1965], ["N", 0.3518, 0.9444, 0.0628], ["Si", 0.6221, 0.7338, 0.0032], ["N", 0.5879, 0.6373, 0.8966], ["Si", 0.8847, 0.4291, 0.1268], ["Mg", 0.7051, 0.303, 0.0899], ["Si", 0.4725, 0.9589, 0.977], ["N", 0.1114, 0.9761, 0.1196], ["Si", 0.0311, 0.2427, 0.9711], ["Si", 0.4162, 0.1745, 0.2768], ["N", 0.0407, 0.8787, 0.5512], ["Mg", 0.8213, 0.3248, 0.5606], ["O", 0.6307, 0.9886, 0.3382], ["O", 0.1826, 0.9844, 0.9063], ["N", 0.8785, 0.9434, 0.1031], ["O", 0.4267, 0.8533, 0.2903], ["N", 0.3428, 0.4998, 0.9312], ["N", 0.2675, 0.4299, 0.2141], ["O", 0.2257, 0.488, 0.6277], ["Si", 0.4852, 0.2028, 0.0416], ["O", 0.1465, 0.2313, 0.0444], ["Mg", 0.2854, 0.927, 0.2236], ["Mg", 0.4043, 0.8499, 0.6963], ["Mg", 0.919, 0.7474, 0.5323], ["Si", 0.179, 0.8331, 0.5519], ["O", 0.1181, 0.6283, 0.3122], ["N", 0.8967, 0.6555, 0.377], ["O", 0.9744, 0.3039, 0.6278], ["O", 0.3621, 0.3209, 0.5794], ["Mg", 0.2064, 0.2745, 0.1915], ["Si", 0.6574, 0.4668, 0.6759], ["O", 0.6612, 0.4272, 0.8098], ["Mg", 0.5206, 0.4532, 0.9056], ["O", 0.4082, 0.7094, 0.4699], ["O", 0.0148, 0.0956, 0.7186], ["Mg", 0.5166, 0.2939, 0.4977], ["O", 0.6459, 0.3729, 0.5715], ["O", 0.888, 0.025, 0.4696], ["O", 0.5117, 0.1598, 0.1748], ["Mg", 0.1061, 0.958, 0.7431], ["Si", 0.0177, 0.9819, 0.4479], ["O", 0.0622, 0.2922, 0.2739], ["Mg", 0.4315, 0.0919, 0.7946], ["O", 0.7758, 0.1893, 0.6452], ["N", 0.4002, 0.9246, 0.8513], ["Si", 0.5316, 0.6644, 0.7627], ["O", 0.1804, 0.6894, 0.5657], ["O", 0.9002, 0.5558, 0.8441], ["Si", 0.2804, 0.4217, 0.5165], ["O", 0.5711, 0.6915, 0.1249], ["Si", 0.1416, 0.5914, 0.6635], ["Si", 0.7618, 0.7066, 0.3616], ["Si", 0.2924, 0.8818, 0.9415], ["O", 0.2351, 0.8785, 0.6714], ["Mg", 0.6313, 0.5577, 0.202], ["N", 0.9755, 0.1045, 0.9691], ["O", 0.653, 0.6178, 0.3652], ["Mg", 0.7845, 0.938, 0.3668], ["Mg", 0.2774, 0.0502, 0.479], ["O", 0.5588, 0.317, 0.0105], ["O", 0.3482, 0.0997, 0.6264], ["O", 0.1695, 0.3781, 0.4482], ["Si", 0.0589, 0.9792, 0.9822], ["O", 0.9628, 0.3647, 0.0194], ["N", 0.5183, 0.0929, 0.9564], ["N", 0.771, 0.7451, 0.0011], ["O", 0.3516, 0.2338, 0.0345], ["O", 0.9355, 0.1125, 0.24], ["Si", 0.8339, 0.7979, 0.1245]]}, "structure_after_r2scan": {"lattice_angstrom": [[11.723, -0.026, -0.046], [-0.026, 11.706, -0.057], [-0.046, -0.057, 11.566]], "sites_fractional": [["O", 0.5749, 0.8696, 0.0154], ["O", 0.759, 0.7975, 0.4755], ["Mg", 0.0634, 0.2601, 0.4824], ["N", 0.7559, 0.4754, 0.0869], ["O", 0.8542, 0.7304, 0.7059], ["Si", 0.4035, 0.8375, 0.4297], ["O", 0.1709, 0.2366, 0.6383], ["O", 0.0023, 0.5827, 0.6341], ["O", 0.8456, 0.3141, 0.2038], ["Mg", 0.6678, 0.1178, 0.8789], ["O", 0.4821, 0.4911, 0.2195], ["Mg", 0.8291, 0.8309, 0.855], ["O", 0.5777, 0.1368, 0.7365], ["Mg", 0.6442, 0.8432, 0.59], ["O", 0.7853, 0.9913, 0.884], ["Mg", 0.8738, 0.0566, 0.6376], ["O", 0.1091, 0.089, 0.4515], ["Si", 0.306, 0.2264, 0.6634], ["Mg", 0.252, 0.0936, 0.0669], ["O", 0.2861, 0.1338, 0.2355], ["Mg", 0.3597, 0.5224, 0.1017], ["Mg", 0.7488, 0.5501, 0.9281], ["Mg", 0.5791, 0.8397, 0.2178], ["Mg", 0.2698, 0.3277, 0.9221], ["O", 0.0039, 0.8713, 0.8965], ["N", 0.7541, 0.7995, 0.2461], ["Mg", 0.121, 0.4577, 0.2992], ["N", 0.2516, 0.7443, 0.9524], ["N", 0.0809, 0.2954, 0.8464], ["Si", 0.9855, 0.6429, 0.265], ["Mg", 0.5177, 0.5899, 0.4817], ["N", 0.3666, 0.5015, 0.4298], ["O", 0.5627, 0.7886, 0.719], ["N", 0.2581, 0.8752, 0.4313], ["O", 0.7955, 0.5074, 0.646], ["N", 0.1493, 0.6014, 0.8094], ["O", 0.9754, 0.5096, 0.1992], ["O", 0.7598, 0.1588, 0.022], ["Si", 0.2913, 0.6234, 0.8698], ["Mg", 0.2612, 0.6476, 0.4097], ["Si", 0.0529, 0.2336, 0.7169], ["Si", 0.8841, 0.5949, 0.711], ["O", 0.5946, 0.1345, 0.5093], ["Si", 0.9333, 0.2443, 0.2887], ["Si", 0.6635, 0.1124, 0.6341], ["Si", 0.5437, 0.0217, 0.4342], ["Mg", 0.0351, 0.4605, 0.863], ["N", 0.5611, 0.5674, 0.6545], ["O", 0.8968, 0.265, 0.4197], ["O", 0.957, 0.7269, 0.1514], ["N", 0.4957, 0.9143, 0.5159], ["O", 0.7169, 0.9847, 0.6347], ["N", 0.4323, 0.2974, 0.3466], ["Si", 0.8423, 0.0501, 0.0002], ["Mg", 0.084, 0.7249, 0.9221], ["Si", 0.3856, 0.4266, 0.2995], ["O", 0.9989, 0.9221, 0.3193], ["O", 0.3411, 0.2392, 0.7962], ["O", 0.4267, 0.0749, 0.3768], ["O", 0.3844, 0.6728, 0.7708], ["Si", 0.9885, 0.9905, 0.1962], ["N", 0.3523, 0.9454, 0.0642], ["Si", 0.6213, 0.7328, 0.0027], ["N", 0.5865, 0.6348, 0.8964], ["Si", 0.8837, 0.4284, 0.1263], ["Mg", 0.7046, 0.3021, 0.0885], ["Si", 0.4729, 0.9585, 0.978], ["N", 0.1111, 0.9737, 0.12], ["Si", 0.0319, 0.2415, 0.9735], ["Si", 0.4148, 0.1752, 0.2769], ["N", 0.0424, 0.8813, 0.5515], ["Mg", 0.8213, 0.3232, 0.5626], ["O", 0.6306, 0.9855, 0.3347], ["O", 0.1827, 0.9825, 0.9047], ["N", 0.8775, 0.944, 0.1028], ["O", 0.4265, 0.8405, 0.2903], ["N", 0.3419, 0.4993, 0.93], ["N", 0.2671, 0.4324, 0.2137], ["O", 0.2281, 0.493, 0.6293], ["Si", 0.4845, 0.2021, 0.0405], ["O", 0.145, 0.2297, 0.0503], ["Mg", 0.2839, 0.915, 0.2229], ["Mg", 0.4038, 0.8434, 0.6959], ["Mg", 0.9203, 0.7488, 0.5322], ["Si", 0.1792, 0.8338, 0.5492], ["O", 0.1184, 0.6325, 0.3091], ["N", 0.8971, 0.6553, 0.3764], ["O", 0.975, 0.3072, 0.6315], ["O", 0.3634, 0.3261, 0.5821], ["Mg", 0.2038, 0.2759, 0.198], ["Si", 0.6581, 0.4657, 0.6753], ["O", 0.6636, 0.4268, 0.8102], ["Mg", 0.5201, 0.4518, 0.9043], ["O", 0.4053, 0.7122, 0.4831], ["O", 0.0178, 0.0971, 0.7167], ["Mg", 0.5163, 0.2931, 0.4998], ["O", 0.6479, 0.3699, 0.5711], ["O", 0.8871, 0.0259, 0.4734], ["O", 0.5102, 0.1616, 0.1754], ["Mg", 0.1091, 0.9594, 0.7383], ["Si", 0.0159, 0.9848, 0.4495], ["O", 0.0594, 0.2969, 0.2777], ["Mg", 0.4298, 0.0907, 0.7929], ["O", 0.776, 0.1895, 0.651], ["N", 0.3999, 0.9237, 0.8508], ["Si", 0.5304, 0.6615, 0.7618], ["O", 0.1764, 0.6906, 0.5631], ["O", 0.9017, 0.5565, 0.8447], ["Si", 0.2825, 0.4262, 0.5179], ["O", 0.5716, 0.6894, 0.1249], ["Si", 0.1411, 0.5937, 0.6632], ["Si", 0.763, 0.7072, 0.3617], ["Si", 0.2926, 0.8819, 0.9412], ["O", 0.2377, 0.878, 0.6695], ["Mg", 0.632, 0.5563, 0.202], ["N", 0.9767, 0.103, 0.9679], ["O", 0.6528, 0.6204, 0.3665], ["Mg", 0.7853, 0.9382, 0.3664], ["Mg", 0.276, 0.052, 0.4714], ["O", 0.5579, 0.3161, 0.0092], ["O", 0.3473, 0.1034, 0.6196], ["O", 0.1711, 0.382, 0.4489], ["Si", 0.0595, 0.978, 0.9808], ["O", 0.9614, 0.3626, 0.0199], ["N", 0.5205, 0.0913, 0.9566], ["N", 0.7695, 0.7451, 0.9993], ["O", 0.3513, 0.2303, 0.0326], ["O", 0.9377, 0.1143, 0.239], ["Si", 0.8335, 0.7988, 0.1233]]}, "run_times": ["r²SCAN and HSE06 on the channel's crystal in our DFT code (8 atoms): 8 s on 16 vCPUs (Intel Xeon).", "melt, quench and vibrations of the glass with PET-MAD, 6 runs (129 atoms): 1,989 to 4,084 s each on 4 vCPUs (AMD EPYC).", "r²SCAN relaxation of the glass in our DFT code, 6 runs (129 atoms): 101 to 520 s each on 16 vCPUs (AMD EPYC, Intel Xeon).", "levels of the glass in our DFT code, once with HSE06 and twice with dielectric-dependent PBE0, 6 runs (129 atoms): 189 to 385 s each on 16 vCPUs (AMD EPYC, Intel Xeon).", "melt and quench of the insulator on the channel with PET-MAD, 10 runs (298 atoms): 1,140 to 3,279 s each on 16 vCPUs (AMD EPYC).", "r²SCAN relaxation of the stack in our DFT code, 10 runs (394 atoms): 217 to 723 s each on 16 vCPUs (AMD EPYC)."]}